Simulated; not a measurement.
{"material": "amorphous Ta₂O₅", "defect": "interstitial Al", "method": "These results are calculated by density functional theory, in the hybrid HSE06 unless a key names another functional. The film is modelled by 6 periodic cells, with no surface, which were chosen from 8 for a low energy and a wide gap. First the learned potential PET-MAD-S 1.6 quenched them from the melt at about 70 K/ps, with springs to keep hot anions from pairing. r²SCAN then aged each by keeping whichever of over 100 local disturbances lowered it, and r²SCAN+rVV10 relaxed it to zero stress. Plain r²SCAN then relaxed its atoms once more. Each site is a random hollow of a cell. The film only relaxes about the defect, and isn't melted or annealed with it, so an impurity that was there during growth may be bonded otherwise. The search can move the defect by a bond or more, and to another place at each charge. Our plane-wave PAW DFT code relaxed each charge at fixed volume and spin, first in r²SCAN (500 eV) from distorted starts and from the neighbouring charges' structures, and then in HSE06 (450 eV) from the best of those, at Γ. Spin–orbit coupling and zero-point motion are left out. Charged cells have Kumagai and Oba's correction, and vertical levels that of Gake et al., both in our own code, with the film's dielectric constants from perturbation theory in r²SCAN, at Γ in one to three of its cells.", "known_error": "In our tests, mostly on vacancies, H and main-group guests in oxides and nitrides, a site's thermodynamic level in HSE06 moved by 0.05 eV in VASP at the same structures (root mean square), by 0.2 in a cell four times as large, and by 0.2 with 60% more starts, which moved a mean of six sites by 0.1. Most hardly moved, and a few by 1 eV or more. Those starts moved HSE06's vertical levels by 0.4 eV, and formation energies in both HSE06 and r²SCAN by 0.2, apart from two sites in Si₃N₄. Where we compared them, HSE06's gaps of such cells lay from about 1.5 eV under measured ones (SiO₂ and AlN) to about 1 over (Nb₂O₅), so whether a level near an edge is in a real film's gap isn't settled.", "check_against_measurements": "In HSE06, eleven vertical levels in amorphous oxides were 0.9 eV from measured absorption, photoemission and detrapping energies (root mean square), which misses our bar of 0.6, though an absorption also has the attraction that these leave out. The error in a change was 1.2 eV, against 2.1 for predicting none. HSE06's thermodynamic levels in two silicate glasses failed against redox potentials in melts: under 80% of pairs were in order, and changes were worse than predicting none. A melt compensates each charge and these cells don't, and the errors follow the defect's charge, by about 1 eV for each unit.", "definitions": "A level is the Fermi level at which two relaxed charges are equal in energy, whatever barrier lies between them. A vertical level keeps the atoms of its first charge, and has no attraction between electron and hole. Each method's edges are its own highest filled and lowest empty levels of the same cell with nothing added. They can be tail states, and they and the film's own traps can lie on the miscoordinated atoms that a fast quench leaves. U is the level at which a charge gains an electron less that at which it loses one. It is given only at sites where every carrier is on or beside the defect, and the spin on the Al changes in both steps with no bond between anions made or broken, so its mean needn't be the difference of the mean levels. A carrier counts as spread if under about half of it lies in a sphere of 15 atoms' volume. So small a cell can't hold a shallow, hydrogen-like state. A state with no unpaired electron is spin-restricted. Each method has its own state of each charge, which is the lowest that it found, except that one with a spread carrier has to be 0.7 eV lower to count, and one with a carrier trapped elsewhere 0.5 eV. Charges that weren't tried can be lower, as the film itself can trap further carriers. A bond is any contact within 0.45 Å of the covalent radii's sum that no third atom bridges at over 80°. Formation energies have the Fermi level at the method's own valence edge, and exchange atoms with fcc Al. They leave out what the glass itself gained, where undoing the defect shows a gain. If the Al held all the change, its formal valence would be the charge. An atom's spin or share is that in its Voronoi cell.", "charges_tried": ["+3", "+2", "+1"], "site": "4 of 6", "place_angstrom": [1.42, 4.68, 6.18], "the_host_cells_atoms_by_number_of_bonds_in_r2scan": {"O": {"2": 60, "3": 15}, "Ta": {"4": 1, "5": 14, "6": 14, "7": 1}}, "structure_before_relaxing_made_from_the_r2scan_host": {"lattice_angstrom": [[11.385, -0.149, 0.019], [-0.15, 11.592, -0.033], [0.018, -0.032, 11.585]], "positions_angstrom": {"O1": [10.08, 2.67, 7.03], "O2": [6.6, 0.81, 3.03], "O3": [1.36, 6.99, 7.25], "O4": [3.78, 0.42, 7.86], "O5": [0.48, 7.33, 9.8], "O6": [8.26, 4.22, 11.68], "O7": [0.49, 2.14, 9.58], "O8": [6.89, 9.37, 9.47], "O9": [7.6, 3.61, 7.08], "O10": [2.51, 10.36, 0.51], "O11": [4.69, 9.65, 7.81], "O12": [7.02, 8.35, 1.96], "O13": [11.04, 9.82, 5.12], "O14": [7.84, -1.3, 3.63], "O15": [6.18, 9.3, 5.57], "O16": [6.3, 3.47, 1.63], "O17": [4.39, 12.11, 4.33], "O18": [3.3, 6.65, 11.03], "O19": [7.62, 5.57, 5.23], "O20": [2.9, 8.93, 9.8], "O21": [3.16, 3.26, 3.51], "O22": [10.96, 4.2, 2.57], "O23": [5.86, 11.61, 6.14], "O24": [5.0, 9.76, 3.15], "O25": [5.49, 5.91, 6.39], "O26": [0.71, 3.21, 4.6], "O27": [2.99, 5.38, 8.45], "O28": [10.39, 6.23, 0.28], "O29": [1.05, 8.03, 0.74], "O30": [7.23, 1.32, 10.94], "O31": [9.91, 0.61, 10.91], "O32": [1.83, 5.92, 3.08], "O33": [3.13, 7.97, 2.15], "O34": [2.7, 1.44, 5.53], "O35": [10.83, 11.57, 8.2], "O36": [8.93, 3.02, 9.53], "O37": [5.44, 6.15, 1.56], "O38": [9.92, 4.56, 5.12], "O39": [10.57, 9.06, 7.38], "O40": [4.81, 8.71, 12.05], "O41": [4.74, -0.13, -0.85], "O42": [8.76, 2.34, 4.22], "O43": [1.4, 4.73, 10.34], "O44": [5.26, 4.44, 10.68], "O45": [5.44, 7.28, 4.06], "O46": [7.19, 8.03, 7.38], "O47": [10.53, 6.99, 5.65], "O48": [8.61, 5.39, 2.57], "O49": [8.7, 2.24, 1.59], "O50": [7.46, 10.57, 0.38], "O51": [10.63, 3.26, 0.09], "O52": [1.69, 3.47, 1.33], "O53": [5.51, 6.9, 9.08], "O54": [4.97, 2.94, 6.67], "O55": [10.93, 4.89, 8.23], "O56": [8.29, 5.77, 8.56], "O57": [1.56, 8.15, 4.63], "O58": [6.59, 11.63, 8.61], "O59": [1.82, 9.71, 7.11], "O60": [1.99, 11.42, 9.68], "O61": [3.05, 2.33, 10.8], "O62": [9.18, 7.98, 10.01], "O63": [1.12, 0.97, 0.16], "O64": [9.67, 8.7, 1.1], "O65": [7.14, 6.5, 11.04], "O66": [0.72, 9.73, 2.76], "O67": [3.63, 1.03, 1.75], "O68": [6.24, 3.42, 4.28], "O69": [1.26, 0.86, 3.19], "O70": [10.63, 0.6, 5.22], "O71": [8.32, 10.63, 6.8], "O72": [10.82, 6.96, 3.08], "O73": [11.19, 9.85, 10.6], "O74": [8.25, 7.74, 4.51], "O75": [9.77, 11.05, 2.4], "Ta76": [10.14, 10.75, 6.67], "Ta77": [4.39, 1.2, 6.33], "Ta78": [9.17, 4.08, 8.09], "Ta79": [6.02, 10.81, 4.24], "Ta80": [3.07, 0.58, 0.01], "Ta81": [1.41, 4.15, 3.03], "Ta82": [7.3, 2.46, 2.95], "Ta83": [11.18, 10.98, 3.55], "Ta84": [1.27, 3.03, 11.06], "Ta85": [6.26, 4.25, 5.96], "Ta86": [4.24, 5.78, 9.75], "Ta87": [8.92, 2.14, 11.29], "Ta88": [6.42, 4.98, 0.48], "Ta89": [9.8, 4.78, 1.17], "Ta90": [3.02, 1.44, 3.56], "Ta91": [6.43, 11.18, 10.41], "Ta92": [1.08, 5.91, 8.8], "Ta93": [5.16, 7.96, 2.25], "Ta94": [10.33, 2.7, 5.2], "Ta95": [8.29, 9.75, 1.81], "Ta96": [1.19, 7.81, 2.8], "Ta97": [0.49, 8.29, 6.22], "Ta98": [10.72, 8.1, 11.14], "Ta99": [2.96, 10.22, 8.42], "Ta100": [6.54, 9.98, 7.49], "Ta101": [7.51, 7.32, 9.38], "Ta102": [2.94, 8.55, 11.71], "Ta103": [0.22, 0.26, 10.04], "Ta104": [6.63, 7.31, 5.51], "Ta105": [9.4, 6.22, 4.26], "Al106": [1.42, 4.68, 6.18]}}, "gap_in_hse06_ev": 5.05, "gap_in_r2scan_ev": 3.94, "levels": [{"charges": "+3/+2", "above_valence_edge_in_hse06_ev": 4.08, "below_conduction_edge_in_hse06_ev": 0.97, "above_valence_edge_in_r2scan_ev": 3.3, "notes_on_hse06": ["Here a carrier lies mainly on the film's atoms beyond the defect's first neighbours at charge +2, in a trap that the film has anyway or that the defect made."]}, {"charges": "+2/+1", "above_valence_edge_in_hse06_ev": 3.9, "below_conduction_edge_in_hse06_ev": 1.15, "above_valence_edge_in_r2scan_ev": 3.16, "notes_on_hse06": ["Here a carrier lies mainly on the film's atoms beyond the defect's first neighbours at charge +2 and +1, in a trap that the film has anyway or that the defect made."]}, {"charges": "+3/+1", "above_valence_edge_in_hse06_ev": 3.99, "below_conduction_edge_in_hse06_ev": 1.06, "above_valence_edge_in_r2scan_ev": 3.23, "notes_on_hse06": ["Here a carrier lies mainly on the film's atoms beyond the defect's first neighbours at charge +1, in a trap that the film has anyway or that the defect made."]}], "states_in_hse06": [{"charge": "+3", "unpaired_electrons": 0, "lowest_of_the_charges_tried_at_fermi_levels": "below 3.99 eV", "formation_energy_in_r2scan_ev": -10.59, "correction_included_in_hse06_ev": 0.71, "bonds_of_the_added_Al": "O at 1.71, O at 1.74, O at 1.84, O at 1.90, O at 2.09 Å", "other_minima": [{"uncorrected_energy_over_this_in_hse06_ev": 0.29, "unpaired_electrons": 0}], "unpaired_electrons_tried_in_either_method": [0], "starts": {"HSE06": 2, "r²SCAN": 11}, "largest_force_ev_per_angstrom": 0.022, "relaxed_positions_of_atoms_that_moved_over_0.15_angstrom": {"O2": [6.42, 1.2, 3.14], "O4": [3.98, 0.42, 8.04], "O6": [8.13, 4.11, 11.75], "O12": [7.0, 8.52, 2.02], "O14": [7.72, -1.0, 3.53], "O16": [5.96, 3.38, 1.74], "O17": [4.14, 12.6, 4.34], "O21": [3.17, 3.07, 3.49], "O23": [5.72, 11.64, 6.09], "O24": [4.91, 9.88, 3.17], "O26": [0.9, 2.97, 4.53], "O28": [10.24, 6.17, 0.4], "O34": [2.59, 1.57, 6.14], "O38": [10.13, 4.49, 5.08], "O41": [4.71, -0.27, -0.99], "O42": [8.78, 2.33, 4.4], "O47": [10.58, 7.01, 5.84], "O48": [8.42, 4.66, 2.66], "O49": [8.61, 2.1, 1.59], "O54": [5.07, 3.05, 6.76], "O66": [0.67, 9.58, 2.76], "O67": [4.02, 1.23, 1.42], "O69": [1.47, 0.65, 3.4], "O72": [10.8, 6.79, 3.14], "Ta77": [4.39, 1.33, 6.51], "Ta79": [5.93, 10.98, 4.2], "Ta80": [3.05, 0.53, -0.16], "Ta82": [7.69, 2.89, 3.02], "Ta87": [8.8, 2.07, 11.23], "Ta89": [9.8, 4.61, 1.17], "Ta90": [4.78, 2.2, 2.76], "Ta94": [10.46, 2.64, 5.29], "Ta97": [0.67, 8.4, 6.31], "Ta105": [9.6, 6.29, 4.51], "Al106": [2.34, 1.73, 4.45]}}, {"charge": "+2", "unpaired_electrons": 1, "carriers": "some trapped elsewhere in the film", "formation_energy_in_r2scan_ev": -7.29, "correction_included_in_hse06_ev": 0.49, "bonds_of_the_added_Al": "O at 1.72, O at 1.74, O at 1.83, O at 1.91, O at 2.07 Å", "atoms_with_most_spin": [{"atom": "Ta82", "spin": 0.32, "from_the_added_atom_angstrom": 5.6, "bonds": "O at 1.89, O at 1.90, O at 2.08, O at 2.09, O at 2.10, O at 2.18 Å"}, {"atom": "Ta90", "spin": 0.3, "from_the_added_atom_angstrom": 3.0, "bonds": "O at 1.88, O at 1.98, O at 2.01, O at 2.01, O at 2.09, O at 2.25 Å"}], "unpaired_electrons_tried_in_either_method": [1], "starts": {"HSE06": 2, "r²SCAN": 26}, "largest_force_ev_per_angstrom": 0.039, "relaxed_positions_of_atoms_that_moved_over_0.15_angstrom": {"O2": [6.45, 1.13, 3.2], "O4": [3.95, 0.4, 8.02], "O6": [8.16, 4.14, 11.75], "O12": [6.99, 8.51, 2.01], "O14": [7.73, -1.06, 3.55], "O16": [5.95, 3.45, 1.64], "O17": [4.12, 12.59, 4.36], "O21": [3.17, 3.07, 3.51], "O22": [11.02, 4.03, 2.55], "O23": [5.7, 11.61, 6.08], "O26": [0.86, 2.94, 4.5], "O28": [10.24, 6.18, 0.39], "O34": [2.56, 1.56, 6.13], "O38": [10.15, 4.51, 5.09], "O41": [4.73, -0.23, -0.97], "O42": [8.74, 2.39, 4.39], "O48": [8.48, 4.74, 2.68], "O49": [8.57, 2.1, 1.57], "O52": [1.82, 3.49, 1.22], "O61": [3.02, 2.3, 10.64], "O66": [0.63, 9.56, 2.76], "O67": [4.07, 1.27, 1.42], "O68": [6.04, 3.55, 4.21], "O69": [1.48, 0.62, 3.4], "O72": [10.79, 6.76, 3.08], "Ta77": [4.36, 1.31, 6.49], "Ta79": [5.94, 10.96, 4.2], "Ta81": [1.47, 4.06, 2.91], "Ta82": [7.58, 2.88, 2.97], "Ta90": [4.86, 2.24, 2.82], "Ta97": [0.6, 8.37, 6.28], "Ta105": [9.55, 6.24, 4.43], "Al106": [2.34, 1.72, 4.44]}}, {"charge": "+1", "unpaired_electrons": 0, "carriers": "some trapped elsewhere in the film", "lowest_of_the_charges_tried_at_fermi_levels": "above 3.99 eV", "formation_energy_in_r2scan_ev": -4.13, "correction_included_in_hse06_ev": 0.27, "bonds_of_the_added_Al": "O at 1.73, O at 1.75, O at 1.82, O at 1.93, O at 2.03 Å", "trapped_pairs": [{"what": "a pair of electrons", "mainly_on": [{"atom": "Ta82", "share": 0.29, "from_the_added_atom_angstrom": 5.5, "bonds": "O at 1.91, O at 1.96, O at 2.06, O at 2.10, O at 2.19, O at 2.25 Å"}, {"atom": "Ta90", "share": 0.26, "from_the_added_atom_angstrom": 3.1, "bonds": "O at 1.94, O at 1.98, O at 2.03, O at 2.07, O at 2.13, O at 2.19 Å"}]}], "unpaired_electrons_tried_in_either_method": [0, 2], "starts": {"HSE06": 1, "r²SCAN": 42}, "largest_force_ev_per_angstrom": 0.052, "relaxed_positions_of_atoms_that_moved_over_0.15_angstrom": {"O2": [6.49, 1.11, 3.27], "O4": [3.92, 0.37, 8.0], "O12": [7.0, 8.52, 2.0], "O14": [7.76, -1.09, 3.57], "O16": [5.89, 3.5, 1.57], "O17": [4.09, 12.58, 4.38], "O21": [3.17, 3.09, 3.53], "O22": [11.04, 4.03, 2.54], "O23": [5.7, 11.61, 6.09], "O26": [0.84, 2.92, 4.47], "O34": [2.53, 1.59, 6.13], "O38": [10.17, 4.52, 5.09], "O42": [8.71, 2.43, 4.4], "O48": [8.54, 4.87, 2.72], "O49": [8.55, 2.12, 1.56], "O52": [1.83, 3.5, 1.21], "O61": [3.04, 2.3, 10.63], "O66": [0.62, 9.56, 2.76], "O67": [4.09, 1.25, 1.43], "O68": [5.98, 3.6, 4.23], "O69": [1.49, 0.6, 3.41], "O72": [10.79, 6.75, 3.04], "Ta77": [4.33, 1.3, 6.48], "Ta81": [1.5, 4.06, 2.92], "Ta82": [7.48, 2.89, 2.95], "Ta90": [4.93, 2.25, 2.85], "Al106": [2.35, 1.72, 4.42]}}]}